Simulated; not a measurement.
{"material": "amorphous SiO₂/largely crystalline HfO₂ with an oxide layer of Pr, at 10.9×10¹⁴ cations/cm²", "family": "thinner and thicker dipole layers between amorphous silica and largely crystalline hafnia", "design": {"dopant": "Pr", "codopant": null, "share": 50, "cations": 12}, "added_cations_1e14_per_cm2": {"Pr": 10.88}, "method": "Learned potentials made this structure. NEP89 quenched the two films, and PET-MAD relaxed them, and then, with every mass set to 25 u, melted the middle of the stack at 5000 K, held it at 3200 K for 4.5 ps, cooled it to 1400 K in 9 ps and then to 100 K, and relaxed it. r²SCAN in our DFT code at 500 eV (PAW, Γ point, dipole correction) then relaxed it for up to 12 steps, towards 0.12 eV/Å. Atoms tagged 0 stayed where the potentials put them, and those tagged 2 moved as one body. The undoped stacks' and crystalline oxides' values were calculated beforehand in our DFT code, with the same PAW files. A threshold shift is the vacuum step of a blank, which is the same stack with a layer of HfO₂, less this stack's. The learned potential is poor for open 4f shells, so it melted La in place of Pr, and only the DFT relaxation tells the two apart. There Pr is trivalent, with its 4f electrons held in the core, so their levels are left out of the gap. The blank's layer has as many cations as this one. What HSE06 adds to the blank is taken from a blank with eight. No cell was tested for whether bonds still join the silica to the hafnia.", "check_against_measurements": "At this dose the method failed its check. With La, Al and Y, mean shifts from the blank were 0.37 V off, where predicting no shift gives 0.29, though the three came out in the measured order. From the stack with no layer, which wasn't the check's zero, they were 0.20 V off. The measured values were interpolated or scaled from other doses, and the other elements and quantities are unchecked at this one. No measured shift was compared for Pr.", "limits": "There is no silicon channel, gate metal or fixed charge, and the layer was put at the interface by hand. The potentials have no explicit long-range electrostatics. PET-MAD's energies favour large dipoles more than r²SCAN's do, so it probably exaggerates differences between layers. The slab's free faces can set its gap. The melt's height is fixed by an assumed volume for each oxide, which the added thickness mostly repeats.", "note": "This is one small glass. Its step scatters from glass to glass by 0.6 to 1.2 V, depending on the layer, so only the mean of many is a prediction. A state's shares are as our DFT code divides it among the atoms, and another division would give other shares.", "caution": "Some of these results are doubtful; see the notes after them.", "zero_of_the_shifts": "The blank only adds HfO₂ to HfO₂, which should shift nothing, yet its vacuum step lies 0.41 ± 0.05 V from that of the stack with no layer, for an unknown cause. So the zero of these shifts is unsure by about that much, and those from the blank were mostly more negative than the measured ones.", "threshold_shift_of_all_cells_V": {"mean": -0.858, "standard_error": 0.08, "cells": 127, "mean_from_the_stack_with_no_layer": -0.445}, "r2SCAN": {"vacuum_step_hafnia_less_silica_eV": -1.891, "slab_gap_eV": 3.571, "highest_filled_state_shares": {"O": 0.93, "Si": 0.0, "Hf": 0.0, "Pr": 0.06}, "lowest_empty_state_shares": {"O": 0.39, "Si": 0.0, "Hf": 0.61, "Pr": 0.0}, "threshold_shift_V": -0.36, "largest_force_left_eV_per_angstrom": 0.16, "dopants": {"Pr": {"effective_coordination_number": 5.65, "oxygen_bond_angstrom": 2.43, "share_of_its_oxygens_on_Si": 0.49, "share_of_its_oxygens_on_Hf": 0.38}}, "Si_O_Si_bridges": 40, "oxygens_on_one_Si": 16, "O_O_bonds": 0}, "structure_from_the_learned_potentials": {"cell_angstrom": [10.5, 10.5, 31.0], "elements": "O O O O O Si Si Si Si O Si Si O O O O O O O O Si Si O O Si Si O O O O Si O O Si Si O O Si O O Si Si Si Si O Si O O O O O O Si Si O O O Si O O O O O Si O O O O O Si O O Hf O Hf Hf Hf Hf O O O O O O O O O O O Hf O O O O O O O O O O O O O O Hf Hf Hf O O O O O Hf Hf Hf O O O O O Hf Hf Hf Hf Hf Hf O Hf O Hf Hf O O O O O Hf Hf O O Hf O O O Pr O O Pr Pr O O O O Pr Pr Pr O O Pr O Pr O O Pr O O O O Pr O Pr O O Pr", "tags": "011010011110010011100101011000111100001111111011100001110000000000111001221111211121211221222121121212211212212121211212122122221122111121222112111111111111111111111111111111", "positions_angstrom": [[1.5, 6.109, 8.708], [0.342, 1.008, 11.847], [3.778, 7.678, 14.13], [9.453, 1.032, 5.381], [0.342, 7.241, 12.818], [4.208, 8.184, 6.386], [9.647, 2.476, 6.176], [9.753, 7.667, 11.72], [3.402, 6.27, 14.848], [3.863, 9.09, 11.261], [7.25, 3.816, 9.54], [3.072, 6.487, 8.575], [7.533, 4.379, 8.078], [10.066, 4.396, 12.196], [8.498, 3.562, 5.763], [2.8, 2.696, 7.7], [2.211, 1.215, 9.998], [0.646, 3.158, 10.2], [6.407, 5.486, 13.019], [9.347, 2.106, 7.739], [7.524, 4.675, 6.491], [9.897, 4.094, 10.648], [7.769, 8.031, 7.82], [4.454, 2.617, 10.942], [6.704, 9.218, 7.85], [0.027, 6.628, 9.02], [5.921, 7.446, 11.409], [3.265, 4.152, 5.616], [8.193, 6.123, 6.107], [9.105, 8.671, 5.58], [1.429, 2.072, 11.106], [5.965, 1.954, 13.45], [9.151, 0.45, 9.891], [6.63, 0.707, 12.636], [9.963, 10.041, 5.893], [0.976, 9.902, 5.373], [5.645, 8.907, 6.665], [2.952, 1.328, 8.565], [6.092, 0.579, 11.098], [2.212, 2.675, 12.364], [6.868, 6.14, 11.621], [4.843, 8.163, 10.386], [9.403, 0.315, 11.467], [2.513, 1.82, 16.271], [9.748, 5.343, 9.596], [2.338, 2.895, 6.144], [8.69, 8.581, 15.315], [3.846, 6.868, 9.961], [6.659, 5.057, 10.427], [3.351, 7.867, 7.74], [0.69, 3.065, 6.012], [9.98, 10.101, 7.515], [4.397, 5.188, 6.254], [5.295, 1.58, 10.06], [5.789, 8.856, 9.214], [8.365, 6.829, 11.775], [5.934, 4.643, 6.051], [2.359, 10.478, 5.988], [3.961, 5.355, 7.823], [3.424, 9.337, 5.566], [2.252, 0.192, 7.621], [2.692, 1.472, 5.394], [4.458, 0.77, 8.829], [8.807, 7.499, 6.713], [10.143, 7.243, 7.576], [4.354, 6.725, 5.64], [10.434, 7.716, 10.222], [8.531, 3.269, 10.356], [6.365, 2.508, 9.269], [9.003, 0.622, 8.296], [7.481, 0.161, 7.867], [4.771, 5.521, 15.33], [4.006, 5.041, 25.198], [5.156, 3.29, 25.623], [8.178, 8.519, 21.487], [5.794, 3.336, 19.977], [0.285, 7.04, 19.759], [0.266, 10.252, 20.372], [10.406, 3.3, 25.627], [1.582, 10.234, 21.978], [6.82, 8.382, 19.957], [1.982, 3.289, 21.849], [2.714, 3.298, 25.573], [1.598, 8.627, 19.83], [5.476, 5.041, 23.809], [9.357, 3.44, 21.286], [9.463, 8.749, 19.863], [5.475, 8.543, 23.806], [10.402, 10.299, 25.622], [5.616, 10.381, 20.214], [7.96, 10.297, 25.572], [8.002, 8.547, 23.615], [5.477, 1.544, 23.804], [6.808, 3.311, 21.948], [2.711, 10.294, 25.569], [9.399, 10.32, 21.873], [4.045, 6.827, 21.518], [2.755, 1.55, 23.614], [9.832, 4.819, 15.364], [2.753, 8.548, 23.61], [8.929, 3.188, 18.035], [5.153, 10.293, 25.619], [5.151, 6.791, 25.621], [1.427, 5.316, 19.782], [8.052, 1.319, 18.071], [1.341, 10.299, 24.096], [2.884, 1.412, 21.471], [8.004, 5.045, 23.617], [10.402, 6.796, 25.623], [2.598, 5.258, 13.866], [7.959, 6.8, 25.572], [9.234, 10.387, 17.391], [6.594, 3.294, 24.097], [8.39, 1.644, 21.52], [1.344, 3.3, 24.098], [4.314, 8.8, 19.755], [4.51, 1.734, 20.291], [8.006, 1.549, 23.616], [6.867, 10.242, 21.842], [7.963, 3.297, 25.574], [2.97, 8.579, 21.442], [4.004, 8.542, 25.195], [9.254, 8.546, 25.2], [8.122, 5.033, 21.557], [6.59, 6.793, 24.098], [9.257, 5.046, 25.201], [2.71, 6.798, 25.565], [4.009, 1.543, 25.198], [5.531, 8.861, 16.254], [2.66, 5.191, 21.429], [6.592, 10.295, 24.097], [0.225, 8.548, 23.81], [7.074, 1.66, 19.999], [6.882, 6.823, 22.006], [6.867, 5.179, 19.969], [4.199, 4.565, 20.241], [9.258, 1.548, 25.201], [5.493, 6.791, 20.131], [0.227, 1.552, 23.81], [2.755, 5.043, 23.612], [1.339, 6.797, 24.094], [5.818, 3.373, 18.006], [7.58, 1.707, 16.132], [0.225, 5.047, 23.808], [9.758, 0.096, 15.095], [6.393, 9.963, 13.649], [2.194, 2.876, 17.514], [0.44, 3.143, 19.158], [2.206, 8.799, 12.802], [9.328, 6.591, 21.125], [3.231, 0.404, 16.716], [9.533, 1.232, 19.756], [9.502, 9.279, 11.994], [4.454, 3.659, 12.936], [5.519, 0.739, 15.659], [3.908, 4.584, 17.376], [4.108, 10.251, 21.752], [1.018, 9.151, 14.778], [3.619, 8.564, 17.387], [1.541, 6.894, 21.923], [7.816, 4.283, 16.309], [4.738, 6.598, 18.331], [1.666, 1.204, 19.908], [10.478, 7.058, 15.455], [2.528, 6.564, 16.223], [1.123, 1.688, 15.42], [8.287, 0.949, 12.475], [7.46, 6.477, 16.367], [6.373, 7.604, 14.473], [3.704, 2.601, 15.402], [7.907, 8.352, 17.63], [6.376, 0.037, 18.254], [10.142, 6.983, 17.923], [0.785, 3.742, 13.98]]}, "structure_after_r2SCAN": {"cell_angstrom": [10.5, 10.5, 31.0], "elements": "O O O O O Si Si Si Si O Si Si O O O O O O O O Si Si O O Si Si O O O O Si O O Si Si O O Si O O Si Si Si Si O Si O O O O O O Si Si O O O Si O O O O O Si O O O O O Si O O Hf O Hf Hf Hf Hf O O O O O O O O O O O Hf O O O O O O O O O O O O O O Hf Hf Hf O O O O O Hf Hf Hf O O O O O Hf Hf Hf Hf Hf Hf O Hf O Hf Hf O O O O O Hf Hf O O Hf O O O Pr O O Pr Pr O O O O Pr Pr Pr O O Pr O Pr O O Pr O O O O Pr O Pr O O Pr", "tags": "011010011110010011100101011000111100001111111011100001110000000000111001221111211121211221222121121212211212212121211212122122221122111121222112111111111111111111111111111111", "positions_angstrom": [[1.5, 6.109, 8.708], [0.419, 0.986, 11.843], [3.552, 8.273, 13.968], [9.453, 1.032, 5.381], [0.31, 7.344, 12.745], [4.208, 8.184, 6.386], [9.647, 2.476, 6.176], [9.733, 7.72, 11.612], [3.281, 6.698, 14.288], [3.803, 9.191, 11.134], [7.101, 3.91, 9.521], [3.072, 6.487, 8.575], [7.533, 4.379, 8.078], [9.926, 4.563, 12.033], [8.498, 3.562, 5.763], [2.8, 2.696, 7.7], [2.155, 1.258, 9.976], [0.416, 3.075, 10.109], [6.585, 5.588, 13.064], [9.347, 2.106, 7.739], [7.524, 4.675, 6.491], [9.745, 4.102, 10.54], [7.769, 8.031, 7.82], [4.316, 2.582, 10.846], [6.704, 9.218, 7.85], [0.02, 6.601, 8.984], [5.825, 7.508, 11.504], [3.265, 4.152, 5.616], [8.193, 6.123, 6.107], [9.105, 8.671, 5.58], [1.371, 2.174, 11.045], [6.099, 2.431, 13.144], [9.167, 0.522, 9.882], [6.674, 1.081, 12.474], [9.963, 10.041, 5.893], [0.976, 9.902, 5.373], [5.645, 8.907, 6.665], [2.952, 1.328, 8.565], [6.265, 0.794, 10.928], [2.095, 2.992, 12.194], [6.855, 6.229, 11.627], [4.796, 8.201, 10.372], [9.437, 0.383, 11.436], [2.403, 2.45, 15.753], [9.674, 5.33, 9.463], [2.338, 2.895, 6.144], [8.487, 9.314, 14.902], [3.865, 6.867, 9.95], [6.518, 5.153, 10.437], [3.351, 7.867, 7.74], [0.69, 3.065, 6.012], [9.98, 10.101, 7.515], [4.397, 5.188, 6.254], [5.261, 1.659, 9.973], [5.811, 8.839, 9.229], [8.32, 6.965, 11.598], [5.934, 4.643, 6.051], [2.359, 10.478, 5.988], [3.961, 5.355, 7.823], [3.424, 9.337, 5.566], [2.252, 0.192, 7.621], [2.692, 1.472, 5.394], [4.458, 0.77, 8.829], [8.807, 7.499, 6.713], [10.143, 7.243, 7.576], [4.354, 6.725, 5.64], [10.46, 7.714, 10.16], [8.338, 3.315, 10.362], [6.152, 2.698, 9.121], [9.003, 0.622, 8.296], [7.481, 0.161, 7.867], [4.666, 6.127, 14.928], [3.754, 5.852, 24.493], [4.904, 4.102, 24.918], [7.902, 9.332, 20.816], [5.614, 4.089, 19.28], [0.071, 7.813, 19.266], [-0.001, 11.063, 19.611], [10.154, 4.111, 24.922], [1.313, 11.04, 21.252], [6.558, 9.158, 19.27], [1.73, 4.077, 21.159], [2.462, 4.109, 24.868], [1.355, 9.41, 19.125], [5.225, 5.853, 23.104], [9.105, 4.328, 20.601], [9.214, 9.493, 19.251], [5.224, 9.354, 23.101], [10.151, 11.11, 24.917], [5.362, 11.149, 19.514], [7.709, 11.109, 24.867], [7.751, 9.358, 22.91], [5.225, 2.356, 23.099], [6.561, 4.128, 21.258], [2.459, 11.106, 24.864], [9.134, 11.139, 21.151], [3.781, 7.613, 20.819], [2.503, 2.361, 22.909], [9.675, 5.306, 14.927], [2.502, 9.36, 22.905], [8.703, 3.965, 17.37], [4.901, 11.105, 24.914], [4.899, 7.603, 24.916], [1.212, 6.08, 19.117], [7.979, 2.088, 17.498], [1.09, 11.111, 23.391], [2.634, 2.213, 20.735], [7.752, 5.857, 22.912], [10.15, 7.607, 24.918], [2.841, 5.782, 13.036], [7.708, 7.611, 24.867], [9.316, 11.129, 17.084], [6.343, 4.105, 23.392], [8.19, 2.509, 20.856], [1.093, 4.111, 23.393], [4.07, 9.582, 19.069], [4.296, 2.509, 19.581], [7.754, 2.36, 22.911], [6.574, 11.014, 21.165], [7.711, 4.108, 24.869], [2.724, 9.395, 20.717], [3.752, 9.354, 24.49], [9.002, 9.358, 24.495], [7.822, 5.877, 20.851], [6.339, 7.605, 23.393], [9.005, 5.857, 24.496], [2.458, 7.61, 24.86], [3.757, 2.355, 24.493], [5.31, 9.437, 15.907], [2.446, 5.956, 20.725], [6.34, 11.106, 23.392], [-0.026, 9.36, 23.105], [6.879, 2.436, 19.355], [6.586, 7.634, 21.32], [6.572, 6.001, 19.257], [3.957, 5.262, 19.551], [9.006, 2.36, 24.496], [5.17, 7.614, 19.39], [-0.025, 2.364, 23.105], [2.503, 5.855, 22.907], [1.088, 7.609, 23.389], [5.673, 4.039, 17.312], [7.637, 2.204, 15.53], [-0.026, 5.859, 23.103], [9.744, 0.728, 14.785], [6.165, 10.423, 13.456], [2.011, 3.56, 16.918], [0.21, 3.986, 18.47], [1.945, 9.19, 12.52], [9.071, 7.414, 20.586], [3.083, 1.042, 16.239], [9.364, 2.162, 19.18], [9.533, 9.335, 11.886], [4.378, 3.936, 12.613], [5.44, 1.277, 15.358], [3.676, 5.226, 16.882], [3.847, 11.057, 21.052], [1.038, 9.573, 14.679], [3.132, 9.147, 16.491], [1.291, 7.687, 21.216], [7.525, 4.838, 15.421], [4.207, 7.335, 17.715], [1.439, 2.004, 19.187], [10.083, 7.558, 15.14], [2.114, 6.634, 15.459], [1.04, 2.334, 14.879], [8.369, 1.073, 12.453], [7.468, 7.096, 15.841], [6.161, 8.157, 14.167], [3.621, 3.188, 14.882], [7.77, 9.095, 17.132], [6.294, 0.816, 17.599], [9.903, 7.662, 17.458], [0.895, 4.513, 13.692]]}, "notes_on_the_results": {"known_limit": "Where our DFT code holds a lanthanide's 4f shell in the core, it uses pslibrary's PAW files with an added f projector. That projector was set by agreement with VASP, so a repeat in VASP isn't wholly independent. "}, "run_times": ["melt and quench of 2 cells with the learned potential PET-MAD, 64 runs (174 atoms): 2,315 to 6,805 s each on 4 vCPUs (AMD EPYC, Intel Xeon).", "r²SCAN relaxation in our DFT code, 128 runs (174 atoms): 188 to 1,014 s each on 16 vCPUs (AMD EPYC, Intel Xeon).", "HSE06 single point in our DFT code, 4 runs (174 atoms): 614 to 946 s each on 16 vCPUs (AMD EPYC, Intel Xeon)."]}